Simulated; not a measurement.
{"material": "amorphous Lu₁O₁.₂₉N₀.₁₄ on monolayer MoS₂", "family": "amorphous insulators on monolayer channels", "design": {"channel": "MoS2", "host": "Lu", "guest": null, "share": 0.3, "nitrogen": 0.1}, "what": "one periodic stack of partly crystallised Lu₁O₁.₂₉N₀.₁₄ and monolayer MoS₂, with two interfaces", "formula": "Lu45Mo12H8N7O61S24", "method": "A stack is periodic, with one perfect trigonal prismatic sheet of 12 formula units between the two faces of a film of the insulator. The film was melted and quenched alone by the learned potential PET-MAD, with every mass set to 25 u, and four hydrogens on each face, which extra anions balance (two H₂O in an oxide). Restraints kept it within 21 Å, the anions apart, and each hydrogen on an anion near its face. That potential, with D3's dispersion, laid the sheet on the film and set the stack's height. Then r²SCAN+rVV10 relaxed its atoms for up to about eight steps at Γ, and r²SCAN at one other k-point lined up the sheet and the film's middle by the potentials at their atoms. The insulator's edges are medians over 6 cells of the glass alone, which PET-MAD quenched and r²SCAN relaxed. They are from PBE0 with 1/ε∞ of exact exchange, in one snapshot of PET-MAD's zero-point and 300 K vibrations. The sheet is cut from the 2H crystal, as r²SCAN+rVV10 relaxes that. Its edges are the free sheet's in HSE06, each moved as spin–orbit coupling moves r²SCAN's. The code is our DFT code, but for the crystal, the spin–orbit shifts and the glass's ε∞, which are VASP's.", "check_against_measurements": {"summary": "This method failed its check, against 20 barriers for holes by photoemission on MoS₂ and WS₂ of one or more layers. A change of insulator was 1.31 eV off (root mean square), where 0.5 was allowed and predicting no change gives 1.28. The values were 1.0 eV off, and the worst, one each of TiO₂ and ZnO, 2.5 eV. Three changes of channel on silica were 0.95 eV off, against 0.57. Six conduction edges by internal photoemission were from 0.4 eV too low to 1.4 eV too high. These figures are from before hydrogen was tethered to the anions in the melt. The channel's gap, which the barrier for electrons subtracts, is unchecked, as are the density, the permittivity and the bonds.", "properties": {}}, "caveats": ["The barriers rest on the dipoles of the film's faces, which the potential and the assumed amount of hydrogen set, and the standard errors leave that out. The potential feels no long-range field, and nothing keeps a film unpolarised. So a stack's barriers are for the film's middle, between faces whose own can differ by 2 eV. An insulator that is grown on a sheet may meet it quite differently, and its screening of the sheet's gap isn't included.", "A stack has a gap if r²SCAN gives it over 0.3 eV at its one k-point. The others are averaged in, and the mean is unsound if they are the majority.", "By our own rule, a cell is partly crystallised if its cations' strongest Bragg peak is over half a perfect crystal's. Glassy ones have 0.15 to 0.4 of it, and some lie between.", "The hybrid's gaps of these glasses can miss those of real films by about 2 eV either way. Silica's is 9.9 eV against a measured 8.9 (Afanas'ev and Stesmans, 2000).", "The quick quench leaves defects in some films, such as molecules of water, or silicon with under four anions."], "this_stack": {"electron_barrier_ev": null, "hole_barrier_ev": null, "r2scan_gap_at_one_k_point_ev": 0.09}, "mean_of_all_stacks": {"electron_barrier_ev": null, "hole_barrier_ev": null, "percent_with_a_gap": 25.0}, "partly_crystallised": true, "strongest_bragg_peak_of_the_cations": 0.515, "closest_pair_across_without_hydrogen": {"atoms": "S–Lu", "angstrom": 2.86}, "hydrogens_on_no_anion": 0, "oxygens_with_two_or_more_hydrogens": 0, "quench_ps": 14.7, "structure_from_learned_potential": {"lattice_angstrom": [[11.0, 0.0, 0.0], [-5.5, 9.526, 0.0], [0.0, 0.0, 23.47]], "sites_fractional": [["Mo", 0.1947, 0.6981, 0.0571], ["S", 0.8604, 0.3607, 0.9936], ["S", 0.8589, 0.3641, 0.125], ["Mo", 0.3615, 0.0301, 0.0563], ["S", 0.0291, 0.7004, 0.9913], ["S", 0.0289, 0.7005, 0.1232], ["Mo", 0.1933, 0.1965, 0.0573], ["S", 0.862, 0.8684, 0.9929], ["S", 0.8608, 0.8639, 0.1243], ["Mo", 0.3605, 0.5314, 0.0567], ["S", 0.026, 0.1965, 0.9926], ["S", 0.0282, 0.1964, 0.1257], ["Mo", 0.5272, 0.8639, 0.057], ["S", 0.1914, 0.5285, 0.9912], ["S", 0.1958, 0.5331, 0.124], ["Mo", 0.5267, 0.3624, 0.0569], ["S", 0.1939, 0.031, 0.9905], ["S", 0.1949, 0.0289, 0.1216], ["Mo", 0.6944, 0.699, 0.0573], ["S", 0.3598, 0.3637, 0.9904], ["S", 0.3606, 0.3648, 0.1227], ["Mo", 0.8601, 0.0318, 0.0592], ["S", 0.5283, 0.698, 0.9903], ["S", 0.5269, 0.6976, 0.1231], ["Mo", 0.6917, 0.1954, 0.0586], ["S", 0.3609, 0.8634, 0.9899], ["S", 0.3612, 0.8646, 0.123], ["Mo", 0.8635, 0.532, 0.0572], ["S", 0.5286, 0.1974, 0.9908], ["S", 0.5252, 0.1967, 0.1239], ["Mo", 0.0275, 0.8648, 0.0572], ["S", 0.6948, 0.5304, 0.9913], ["S", 0.6965, 0.5316, 0.1217], ["Mo", 0.0281, 0.3631, 0.0593], ["S", 0.6951, 0.0318, 0.9921], ["S", 0.6912, 0.0293, 0.1247], ["O", 0.5016, 0.3589, 0.5699], ["Lu", 0.1209, 0.007, 0.7843], ["O", 0.5733, 0.4782, 0.2339], ["Lu", 0.3175, 0.685, 0.5715], ["O", 0.1814, 0.225, 0.3716], ["Lu", 0.7053, 0.4746, 0.6049], ["Lu", 0.5585, 0.5046, 0.7172], ["O", 0.9956, 0.1044, 0.4613], ["O", 0.9901, 0.9152, 0.6058], ["O", 0.3476, 0.7972, 0.4238], ["Lu", 0.0483, 0.2918, 0.415], ["O", 0.0917, 0.9597, 0.3255], ["O", 0.2834, 0.9808, 0.6026], ["O", 0.811, 0.9341, 0.784], ["O", 0.5417, 0.7233, 0.2736], ["O", 0.1108, 0.8504, 0.8374], ["O", 0.921, 0.5348, 0.8792], ["Lu", 0.7009, 0.0791, 0.5817], ["Lu", 0.0582, 0.6486, 0.7006], ["O", 0.7748, 0.7157, 0.8778], ["Lu", 0.4202, 0.6324, 0.4289], ["O", 0.7621, 0.9404, 0.6495], ["O", 0.9096, 0.5087, 0.7646], ["Lu", 0.5088, 0.2088, 0.7625], ["O", 0.4604, 0.8884, 0.748], ["O", 0.7428, 0.3346, 0.2921], ["Lu", 0.0083, 0.76, 0.5596], ["Lu", 0.3121, 0.887, 0.8088], ["Lu", 0.7744, 0.9767, 0.4417], ["Lu", 0.6751, 0.9773, 0.7236], ["Lu", 0.4338, 0.4805, 0.3018], ["O", 0.7834, 0.6588, 0.5393], ["Lu", 0.1174, 0.4974, 0.2902], ["Lu", 0.8207, 0.8127, 0.6977], ["Lu", 0.0574, 0.7549, 0.2948], ["Lu", 0.7626, 0.1592, 0.3259], ["O", 0.6294, 0.1081, 0.6661], ["O", 0.8578, 0.8525, 0.4041], ["O", 0.7825, 0.179, 0.7656], ["O", 0.5926, 0.8316, 0.3877], ["O", 0.7341, 0.6461, 0.769], ["O", 0.4098, 0.6014, 0.8213], ["N", 0.3059, 0.0319, 0.7364], ["O", 0.781, 0.3392, 0.5628], ["Lu", 0.0973, 0.9996, 0.4192], ["Lu", 0.0409, 0.482, 0.8227], ["Lu", 0.1304, 0.3193, 0.6746], ["Lu", 0.0718, 0.1453, 0.2932], ["O", 0.1452, 0.1705, 0.8356], ["O", 0.1944, 0.6715, 0.7805], ["O", 0.0392, 0.8082, 0.4688], ["O", 0.5067, 0.8618, 0.6011], ["Lu", 0.7887, 0.4916, 0.2332], ["O", 0.4796, 0.0848, 0.8417], ["O", 0.5815, 0.7386, 0.7281], ["O", 0.2254, 0.3849, 0.2526], ["Lu", 0.4871, 0.027, 0.4251], ["N", 0.8568, 0.5118, 0.4283], ["O", 0.1814, 0.4893, 0.453], ["Lu", 0.8006, 0.3231, 0.7043], ["Lu", 0.389, 0.2867, 0.4141], ["Lu", 0.6527, 0.7697, 0.5793], ["Lu", 0.3989, 0.1493, 0.5445], ["O", 0.963, 0.2905, 0.8731], ["N", 0.5569, 0.5385, 0.3941], ["N", 0.6303, 0.3628, 0.6917], ["O", 0.1033, 0.3632, 0.7717], ["Lu", 0.107, 0.6459, 0.4401], ["Lu", 0.9926, 0.082, 0.5534], ["Lu", 0.8001, 0.666, 0.4511], ["O", 0.2414, 0.1448, 0.2424], ["N", 0.2703, 0.2092, 0.4938], ["Lu", 0.3305, 0.3879, 0.5515], ["Lu", 0.9053, 0.6745, 0.8207], ["O", 0.1243, 0.6496, 0.5362], ["Lu", 0.9531, 0.1578, 0.8039], ["O", 0.9965, 0.2984, 0.3249], ["O", 0.5508, 0.095, 0.5138], ["O", 0.8409, 0.0132, 0.3018], ["N", 0.7639, 0.9528, 0.5298], ["O", 0.1168, 0.6471, 0.3493], ["O", 0.2795, 0.8644, 0.2767], ["Lu", 0.001, 0.444, 0.5837], ["O", 0.9367, 0.5979, 0.6234], ["O", 0.3181, 0.5737, 0.3407], ["O", 0.2622, 0.7174, 0.6617], ["O", 0.5733, 0.269, 0.4243], ["O", 0.4704, 0.3595, 0.7912], ["Lu", 0.1636, 0.0362, 0.6598], ["Lu", 0.6371, 0.7339, 0.818], ["O", 0.2015, 0.2143, 0.6129], ["Lu", 0.2958, 0.3772, 0.8082], ["O", 0.0098, 0.4291, 0.6731], ["O", 0.2158, 0.4719, 0.5965], ["Lu", 0.7482, 0.3103, 0.4718], ["O", 0.3366, 0.4494, 0.7126], ["O", 0.0123, 0.8178, 0.7223], ["Lu", 0.4067, 0.9431, 0.6639], ["O", 0.3154, 0.0537, 0.4001], ["O", 0.4567, 0.6253, 0.5248], ["O", 0.0579, 0.1107, 0.7184], ["O", 0.5273, 0.0339, 0.3344], ["O", 0.6782, 0.6388, 0.645], ["O", 0.0066, 0.575, 0.2408], ["O", 0.94, 0.2206, 0.5921], ["O", 0.8128, 0.6414, 0.2993], ["Lu", 0.361, 0.6556, 0.7353], ["Lu", 0.3996, 0.8014, 0.328], ["Lu", 0.6827, 0.4317, 0.3581], ["N", 0.795, 0.1781, 0.4179], ["Lu", 0.7375, 0.7975, 0.3278], ["O", 0.4547, 0.2999, 0.3248], ["Lu", 0.3397, 0.0719, 0.307], ["H", 0.2393, 0.3649, 0.2139], ["H", 0.5085, 0.3939, 0.2136], ["H", 0.2262, 0.1061, 0.2045], ["H", 0.5561, 0.7347, 0.2329], ["H", 0.7997, 0.7502, 0.9161], ["H", 0.9091, 0.2763, 0.9071], ["H", 0.5122, 0.1208, 0.8792], ["H", 0.9022, 0.5268, 0.9192]]}, "structure_after_r2scan": {"lattice_angstrom": [[11.0, 0.0, 0.0], [-5.5, 9.526, 0.0], [0.0, 0.0, 23.47]], "sites_fractional": [["Mo", 0.2573, 0.7252, 0.0553], ["S", 0.9247, 0.3914, 0.9903], ["S", 0.9226, 0.3905, 0.1225], ["Mo", 0.4239, 0.0576, 0.0538], ["S", 0.0919, 0.725, 0.9886], ["S", 0.0921, 0.7272, 0.1217], ["Mo", 0.2555, 0.2237, 0.0534], ["S", 0.9237, 0.893, 0.9892], ["S", 0.9251, 0.8925, 0.1215], ["Mo", 0.4231, 0.5577, 0.0548], ["S", 0.0886, 0.2256, 0.988], ["S", 0.0908, 0.2238, 0.1214], ["Mo", 0.5899, 0.8912, 0.0551], ["S", 0.2557, 0.5574, 0.9888], ["S", 0.2577, 0.559, 0.122], ["Mo", 0.5886, 0.3903, 0.0546], ["S", 0.2567, 0.0572, 0.9867], ["S", 0.2576, 0.0571, 0.1189], ["Mo", 0.7567, 0.7261, 0.0554], ["S", 0.423, 0.3917, 0.9874], ["S", 0.4201, 0.3886, 0.1199], ["Mo", 0.9233, 0.0592, 0.0551], ["S", 0.5899, 0.725, 0.9886], ["S", 0.5892, 0.7243, 0.1217], ["Mo", 0.7565, 0.2245, 0.0553], ["S", 0.4235, 0.8901, 0.988], ["S", 0.4239, 0.8924, 0.1214], ["Mo", 0.9257, 0.559, 0.0557], ["S", 0.5914, 0.2255, 0.9879], ["S", 0.5888, 0.2242, 0.1215], ["Mo", 0.0908, 0.8911, 0.054], ["S", 0.7568, 0.5587, 0.9897], ["S", 0.7571, 0.5578, 0.1205], ["Mo", 0.0905, 0.3912, 0.0559], ["S", 0.7562, 0.058, 0.9886], ["S", 0.7564, 0.0579, 0.1218], ["O", 0.4753, 0.3493, 0.5735], ["Lu", 0.1024, 0.9985, 0.7877], ["O", 0.5678, 0.4772, 0.2311], ["Lu", 0.2953, 0.6669, 0.5717], ["O", 0.1625, 0.2156, 0.3771], ["Lu", 0.6854, 0.472, 0.6025], ["Lu", 0.533, 0.4887, 0.7171], ["O", 0.9838, 0.104, 0.4718], ["O", 0.9546, 0.8956, 0.6157], ["O", 0.3358, 0.7925, 0.423], ["Lu", 0.0332, 0.2856, 0.4192], ["O", 0.0827, 0.9583, 0.3268], ["O", 0.2362, 0.9473, 0.6009], ["O", 0.7821, 0.9217, 0.7832], ["O", 0.5356, 0.7238, 0.2738], ["O", 0.0943, 0.8454, 0.8422], ["O", 0.9135, 0.5373, 0.8802], ["Lu", 0.6645, 0.068, 0.5825], ["Lu", 0.0342, 0.6365, 0.7014], ["O", 0.771, 0.7262, 0.8769], ["Lu", 0.4118, 0.6311, 0.4289], ["O", 0.7338, 0.9281, 0.6497], ["O", 0.8793, 0.4923, 0.7633], ["Lu", 0.4886, 0.186, 0.7569], ["O", 0.4299, 0.8716, 0.7477], ["O", 0.7368, 0.3362, 0.2932], ["Lu", 0.0053, 0.764, 0.5634], ["Lu", 0.2867, 0.8716, 0.8094], ["Lu", 0.7624, 0.9754, 0.4444], ["Lu", 0.6449, 0.9618, 0.7231], ["Lu", 0.4293, 0.4853, 0.3017], ["O", 0.7685, 0.6611, 0.5415], ["Lu", 0.1067, 0.4928, 0.2932], ["Lu", 0.7975, 0.8017, 0.6979], ["Lu", 0.0511, 0.7559, 0.2966], ["Lu", 0.7515, 0.1581, 0.3279], ["O", 0.5885, 0.0929, 0.668], ["O", 0.8524, 0.8568, 0.4067], ["O", 0.7597, 0.169, 0.7628], ["O", 0.5836, 0.8303, 0.3874], ["O", 0.7022, 0.6256, 0.7719], ["O", 0.3879, 0.5823, 0.8232], ["N", 0.2779, 0.0121, 0.7349], ["O", 0.7566, 0.3273, 0.5659], ["Lu", 0.0905, 0.0026, 0.4251], ["Lu", 0.0055, 0.4598, 0.8199], ["Lu", 0.1053, 0.3077, 0.6748], ["Lu", 0.0604, 0.1399, 0.2978], ["O", 0.1168, 0.1601, 0.8396], ["O", 0.1654, 0.6543, 0.7827], ["O", 0.0298, 0.805, 0.4719], ["O", 0.478, 0.8512, 0.6003], ["Lu", 0.7832, 0.495, 0.2364], ["O", 0.4643, 0.0691, 0.8397], ["O", 0.5557, 0.7255, 0.7297], ["O", 0.2147, 0.376, 0.2555], ["Lu", 0.4718, 0.023, 0.4261], ["N", 0.8443, 0.51, 0.4312], ["O", 0.1708, 0.4852, 0.454], ["Lu", 0.7782, 0.3066, 0.6984], ["Lu", 0.3793, 0.2842, 0.4128], ["Lu", 0.6295, 0.7571, 0.5792], ["Lu", 0.3749, 0.1369, 0.5494], ["O", 0.9131, 0.2638, 0.873], ["N", 0.5478, 0.5391, 0.3915], ["N", 0.6117, 0.3542, 0.6887], ["O", 0.0808, 0.3486, 0.7722], ["Lu", 0.0941, 0.6422, 0.4418], ["Lu", 0.9504, 0.0641, 0.5636], ["Lu", 0.7933, 0.6684, 0.4541], ["O", 0.2195, 0.1352, 0.239], ["N", 0.2652, 0.1953, 0.4916], ["Lu", 0.3043, 0.3723, 0.549], ["Lu", 0.8884, 0.6693, 0.8166], ["O", 0.1061, 0.6398, 0.5374], ["Lu", 0.9251, 0.141, 0.8026], ["O", 0.9853, 0.2953, 0.3281], ["O", 0.5279, 0.0912, 0.5149], ["O", 0.8306, 0.0124, 0.3021], ["N", 0.7336, 0.9454, 0.5315], ["O", 0.1038, 0.643, 0.3505], ["O", 0.271, 0.8627, 0.2754], ["Lu", 0.9781, 0.4359, 0.5853], ["O", 0.9184, 0.5914, 0.6231], ["O", 0.3094, 0.5736, 0.34], ["O", 0.2371, 0.6948, 0.6627], ["O", 0.5633, 0.2656, 0.4214], ["O", 0.4383, 0.3284, 0.7872], ["Lu", 0.1399, 0.0265, 0.6618], ["Lu", 0.6145, 0.722, 0.8189], ["O", 0.1735, 0.1974, 0.6113], ["Lu", 0.2725, 0.3603, 0.8067], ["O", 0.9939, 0.4263, 0.6751], ["O", 0.187, 0.4515, 0.5952], ["Lu", 0.7322, 0.3063, 0.473], ["O", 0.3126, 0.4361, 0.7123], ["O", 0.9795, 0.7973, 0.7327], ["Lu", 0.3705, 0.9196, 0.6632], ["O", 0.3034, 0.0497, 0.3981], ["O", 0.4364, 0.6111, 0.5254], ["O", 0.0367, 0.1001, 0.721], ["O", 0.5165, 0.0336, 0.3346], ["O", 0.6528, 0.6276, 0.6464], ["O", 0.0015, 0.577, 0.2398], ["O", 0.9061, 0.208, 0.603], ["O", 0.8076, 0.6443, 0.2997], ["Lu", 0.3347, 0.6394, 0.7372], ["Lu", 0.3939, 0.8019, 0.3272], ["Lu", 0.6768, 0.434, 0.3606], ["N", 0.7829, 0.1757, 0.4199], ["Lu", 0.7306, 0.7984, 0.3306], ["O", 0.4376, 0.2964, 0.3213], ["Lu", 0.3299, 0.0702, 0.3071], ["H", 0.2262, 0.3367, 0.2204], ["H", 0.5037, 0.3794, 0.2224], ["H", 0.1864, 0.0661, 0.2091], ["H", 0.559, 0.7403, 0.2338], ["H", 0.8235, 0.7871, 0.9078], ["H", 0.8267, 0.2501, 0.889], ["H", 0.4859, 0.1187, 0.8753], ["H", 0.9343, 0.5777, 0.9177]]}, "definitions": "The barrier for holes is the channel's valence edge less the insulator's, and that for electrons is the insulator's conduction edge less the channel's. By our own rule, the glass's valence edge passes over one filled level for every 20 anions, which in oxides usually puts it 0.2 to 0.7 eV under the highest, and with nitrogen can put it further. Its conduction edge passes over up to as many empty levels that are spread over fewer than ten atoms.", "notes_on_the_results": {"why_null": "Most of this design's stacks have no gap, so charge can cross their interfaces and pin the line-up. The mean barriers are left null, as are those of each stack with no gap."}, "run_times": ["r²SCAN and HSE06 on the channel in our DFT code, 2 runs (3 to 12 atoms): 8 to 30 s each on 16 vCPUs (AMD EPYC, Intel Xeon).", "melt, quench and vibrations of the glass with PET-MAD, 6 runs (102 atoms): 1,807 to 3,813 s each on 4 vCPUs (AMD EPYC).", "r²SCAN relaxation of the glass in our DFT code, 6 runs (102 atoms): 217 to 695 s each on 16 vCPUs (AMD EPYC).", "levels of the glass in our DFT code, once with HSE06 and twice with dielectric-dependent PBE0, 6 runs (102 atoms): 584 to 1,230 s each on 16 vCPUs (AMD EPYC, Intel Xeon).", "melt and quench of the film with PET-MAD, 16 runs (121 atoms): 1,687 to 3,472 s each on 4 vCPUs (AMD EPYC).", "relaxation of the sheet on the film with PET-MAD and D3, 16 runs (157 atoms): 213 to 610 s each on 4 vCPUs (AMD EPYC, Intel Xeon).", "r²SCAN+rVV10 relaxation of the stack in our DFT code, 16 runs (157 atoms): 114 to 270 s each on 16 vCPUs (AMD EPYC, Intel Xeon)."]}